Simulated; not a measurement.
{"formula": "BiAlO3", "space_group": "R3m", "property": "lattice thermal conductivity", "of": {"temperature_K": 300}, "method": {"name": "harmonic phonons by finite displacements in r²SCAN", "program": "Our DFT code for the forces and phonopy 4.13 for the interpolation, with our own scripts for the force constants and sums", "known_error": "In our tests of r²SCAN, 11 of 136 crystals with a measured structure had an imaginary mode, and in 7 crystals whose lowest mode was at 20i to 73i cm⁻¹, VASP's lay within 9 cm⁻¹ of it."}, "notes": ["Wavevectors q are in the reciprocal axes of the conventional cell.", "The vibrations are calculated without spin–orbit coupling, which can shift them with such heavy atoms.", "The remaining notes are on the crystal's structure and ground state.", "A measured crystal that otherwise matches it is reported with a distortion to a lower symmetry, which the calculated one lacks.", "The measured crystal that matches it was made under high pressure, and may be only metastable at normal pressure.", "With spin–orbit coupling a gap in r²SCAN is usually too narrow, so it needn't be nearer the real one than the gap without."], "caution": "Some of these results are doubtful; see the notes after them.", "structure": {"cell": {"a": 5.375, "c": 6.728}, "sites": [["Bi", "3a", 0, 0, 0], ["Al", "3a", 0, 0, 0.4416], ["O", "9b", 0.161, 0.839, 0.2483]], "relaxed_in": "r²SCAN", "starting_structure": "a calculated one from the Open Quantum Materials Database"}, "values": {"conductivity_W_per_m_K": null}, "ground_state": {"method": "r²SCAN", "program": "our DFT code", "energy_above_hull_meV_per_atom": 57, "magnetic_order": "none"}, "notes_on_the_results": {"notes": ["No conductivity was calculated, since the Boltzmann equation needs every phonon to be real.", "There are imaginary modes at 1 of the 8 wavevectors that were calculated. The lowest calculated mode is 94i cm⁻¹ at q = (0, 0, 3/2). It has 100% of its kinetic energy on O, and moves the atoms mostly perpendicular to c. O moves furthest. So the crystal would distort at 0 K, unless zero-point motion prevents it. Heat can make such a structure stable, which harmonic phonons can't show.", "The remaining notes are on the crystal's structure and ground state.", "The crystal's relaxation began in space group Cm with 5 atoms in the primitive cell, and ended within 0.03 Å of the higher symmetry of space group R3m.", "Another structure of this formula, one built by analogy with a form of BiGaO₃, in space group Pcca, lies 10 meV per atom below the crystal.", "Without spin–orbit coupling, a wide gap in r²SCAN of an oxide of Bi is typically within about 10% of the measured edge of absorption."]}, "run_times": {"this_property": ["Our DFT code, r²SCAN single point, 65 runs: from 7 s (5 atoms, 256 k-points) to 32 s (20 atoms, 64 k-points) on 4 vCPUs (AMD EPYC), summing to 23 min.", "Our DFT code, r²SCAN DFPT permittivity and Born charges with their ground state (5 atoms, 144 k-points, further k-points of its own for the field's response): 19 s on 4 vCPUs (AMD EPYC).", "phonopy, phonon spectrum and thermal properties from given force constants (5 atoms): 2 s on 4 vCPUs (Intel Xeon).", "phonopy, phonon density of states from given force constants (5 atoms): 1 s on 4 vCPUs (Intel Xeon).", "Together these used 93 vCPU-minutes."]}}